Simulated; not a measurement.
{"material": "amorphous Bi₂₈Te₇₂ oxide", "family": "optical oxide films and glasses", "design": {"base": "Te", "second": "Bi", "second_percent": 28, "third": null, "third_percent": 0, "fourth": null, "fourth_percent": 0}, "nominal_atomic_percent": {"Bi": 9.79, "O": 65.03, "Te": 25.17}, "method": "One cell of this glass, which learned potentials quenched from the melt and DFT then relaxed. One cell's values scatter about the glass's. Springs kept the hot anions from pairing. So fast a quench leaves more disorder than a real glass has, and the composition may really crystallise or unmix. VASP then calculated the cells in r²SCAN+rVV10 at one k-point, without spin. A cell counts as relaxed if no force is over 0.15 eV/Å. A learned potential proposes how the ions follow a strain or a field, and directions in which it slides are pinned. That can leave one cell's modulus a fifth too high. The moduli are Voigt's averages, an upper bound. Neighbours are counted within 1.32 times the cation's usual distance to its three nearest anions, and their means are over the cations. The mean bond length averages each kind of bond's median. The formation energy is from the elements' crystals and molecules, whose runs had their own cutoff and k-meshes, with no correction. The electrons' responses are plain r²SCAN's. ε∞ and the Born charges are from our DFT code, by perturbation theory on a 3×3×3 mesh, and the ions' part of κ from its r²SCAN+rVV10 forces at one k-point. For the charges and the ions' part, our DFT code first relaxed each cell's atoms and volume again, in r²SCAN+rVV10. ε∞, the other values and any relaxed structure shown are of the cells as VASP had relaxed them. The spectrum is VASP's, of independent electrons on a 2×2×2 mesh, with the empty bands raised by HSE06's shift. Tauc's line is fitted where α is 30,000 to 200,000 per cm, and no gap is given where it ends well below the cells' lowest transitions. The index is at 633 nm, from our DFT code's ε∞, with that spectrum's dispersion.", "check_against_measurements": {"summary": "Against measurements on dense films and bulk glasses of oxides and oxynitrides, this method's mean error, and its root-mean-square error in a change, were: density 1% low and 5% (45 cases); Young's modulus 18% low and 21% (29 cases); index 1% high and 3% (34 cases); dielectric constant κ 3% low and 37% (76 cases); Tauc gap 13% low and 23% (31 cases, and 1 with no value). Over amorphous materials of all sorts, they were 1% high and 2% for 50 bond lengths, and 1% high and 13% for 53 coordination numbers. No formation energy or thermal conductivity was compared. Those cases had ε∞, the Born charges and the forces from VASP, so the index and κ with our DFT code's haven't been compared with measurements.", "properties": {"density": {"bar": "met", "least_change_taken_as_resolved": "12%"}, "Young's modulus": {"bar": "missed, with an error in a change of 21% (23% among films), against a bar of 11% and 64% for predicting no change", "least_change_taken_as_resolved": "26%"}, "refractive index": {"bar": "missed, with an error in a change of 4.1% among films, against a bar of 3.5% and 19% for predicting no change", "least_change_taken_as_resolved": "7%"}, "dielectric constant κ": {"bar": "missed, with an error in a change of 37% (45% among films), against a bar of 15% and 90% for predicting no change", "least_change_taken_as_resolved": "57%"}, "Tauc gap": {"bar": "missed, with an error in a change of 23%, against a bar of 9% and 39% for predicting no change", "least_change_taken_as_resolved": "26%"}, "mean bond length": {"bar": "missed, with an error in a change of 2.7% among films, against a bar of 2% and 22% for predicting no change", "least_change_taken_as_resolved": "4%"}, "mean coordination number": {"bar": "missed, with an error in a change of 13% (15% among films), against a bar of 10% and 69% for predicting no change", "least_change_taken_as_resolved": "17%"}}}, "atoms_in_the_cell": {"Bi": 10, "O": 65, "Te": 25}, "density_g_per_cm3": 6.214, "youngs_modulus_gpa": null, "mean_coordination": 4.543, "mean_bond_length_angstrom": 2.114, "formation_energy_ev_per_atom": -1.155, "static_dielectric_constant": 22.015, "refractive_index": 2.2, "tauc_gap_ev": 3.428, "bulk_modulus_gpa": null, "shear_modulus_gpa": null, "electronic_dielectric_constant": 4.547, "hse06_gap_between_levels_at_gamma_ev": 3.471, "failures": [], "structure_from_the_learned_potential": {"cubic_cell_side_angstrom": 11.814, "positions_angstrom": {"Bi": [[2.989, 8.876, 6.904], [5.044, 11.449, 7.056], [4.01, 7.198, 3.376], [8.017, 11.584, 0.719], [5.057, 11.233, 2.749], [0.891, 6.498, 9.714], [1.221, 6.2, 5.519], [6.36, 7.59, 6.962], [6.678, 3.885, 7.219], [1.835, 0.6, 1.68]], "O": [[8.233, 1.764, 6.275], [0.343, 4.362, 9.938], [10.731, 5.713, 5.446], [11.358, 10.857, 9.935], [10.329, 0.204, 7.428], [9.117, 2.025, 0.179], [1.152, 6.757, 3.349], [2.413, 3.239, 2.112], [6.135, 1.447, 11.0], [5.853, 2.724, 5.525], [0.759, 10.578, 0.865], [6.133, 6.827, 4.099], [0.846, 2.373, 4.766], [10.412, 4.377, 0.629], [0.563, 8.257, 5.579], [8.097, 9.618, 11.139], [9.314, 2.884, 2.952], [4.36, 7.441, 1.079], [7.695, 5.064, 5.749], [7.642, 10.67, 2.712], [5.815, 6.216, 10.864], [0.93, 11.225, 3.511], [3.593, 9.952, 8.966], [10.68, 10.42, 5.04], [1.035, 9.031, 9.004], [8.536, 5.914, 3.073], [10.818, 1.774, 9.457], [6.85, 1.432, 1.781], [3.236, 10.917, 5.887], [3.246, 6.477, 10.399], [3.004, 1.02, 3.994], [5.91, 10.891, 0.61], [5.505, 9.207, 3.386], [9.986, 6.004, 9.682], [10.331, 0.985, 4.46], [9.565, 9.41, 8.543], [0.14, 7.991, 0.898], [11.759, 6.571, 7.709], [0.976, 5.528, 0.964], [4.174, 5.064, 3.24], [8.058, 8.837, 4.857], [1.468, 11.705, 8.297], [3.247, 7.265, 5.44], [2.765, 1.727, 6.72], [7.721, 11.294, 7.699], [7.264, 5.857, 8.516], [8.801, 0.007, 9.903], [4.958, 2.534, 2.914], [7.914, 4.531, 10.904], [4.594, 7.264, 8.242], [2.446, 8.803, 11.392], [4.934, 5.019, 6.888], [7.088, 8.56, 8.746], [3.752, 1.366, 9.268], [4.156, 1.234, 0.742], [6.112, 11.792, 5.151], [5.135, 9.363, 6.678], [6.105, 10.954, 9.619], [2.283, 5.713, 8.071], [3.275, 10.551, 1.695], [11.75, 4.092, 3.022], [11.493, 1.197, 2.048], [10.137, 4.13, 7.787], [1.095, 1.199, 11.088], [10.628, 8.361, 3.236]], "Te": [[0.593, 3.726, 1.237], [5.554, 2.515, 0.925], [1.783, 0.549, 5.374], [4.067, 5.461, 8.653], [7.384, 8.759, 3.136], [7.111, 1.531, 4.741], [7.722, 6.298, 10.324], [10.827, 2.905, 4.356], [1.82, 9.107, 1.387], [11.091, 0.706, 10.991], [7.086, 5.166, 3.887], [3.45, 3.372, 3.736], [8.778, 3.546, 1.202], [11.186, 10.351, 8.072], [4.909, 11.772, 10.961], [2.051, 10.342, 9.962], [11.456, 6.7, 2.202], [7.878, 10.142, 9.37], [10.49, 8.562, 5.122], [10.02, 5.989, 7.19], [8.823, 1.08, 8.189], [10.875, 11.485, 3.169], [2.079, 1.719, 8.561], [10.283, 4.085, 9.84], [4.556, 7.716, 11.087]]}}, "structure_relaxed_by_dft": {"cubic_cell_side_angstrom": 11.909, "positions_angstrom": {"Bi": [[3.373, 9.089, 7.131], [5.668, 11.639, 6.886], [3.945, 7.403, 3.608], [7.876, 0.138, 0.481], [5.147, 11.235, 2.595], [1.127, 6.514, 9.827], [1.211, 6.358, 5.661], [6.72, 7.653, 7.167], [6.662, 3.692, 6.977], [1.894, 0.635, 1.362]], "O": [[8.304, 2.045, 6.051], [0.508, 4.324, 10.116], [10.872, 5.275, 5.752], [11.658, 10.982, 9.563], [10.457, 0.277, 7.366], [9.05, 2.099, 1.06], [0.955, 6.963, 3.512], [1.918, 3.21, 2.425], [6.258, 1.399, 11.094], [6.108, 2.926, 4.961], [0.657, 10.652, 0.873], [5.692, 6.864, 4.774], [1.03, 3.222, 5.474], [10.142, 4.587, 1.064], [0.098, 8.216, 5.827], [8.137, 9.81, 11.442], [8.484, 3.711, 3.386], [4.184, 6.719, 1.305], [7.552, 5.263, 5.809], [7.616, 11.019, 2.465], [5.906, 6.001, 11.17], [1.0, 11.201, 3.582], [3.904, 9.564, 9.613], [10.567, 10.365, 5.524], [1.389, 8.752, 8.991], [8.094, 6.728, 3.363], [11.174, 1.882, 9.467], [6.35, 1.518, 1.867], [3.412, 10.699, 5.358], [3.419, 6.524, 10.451], [3.156, 0.961, 3.705], [5.789, 11.051, 0.431], [5.816, 9.101, 2.902], [10.103, 5.819, 9.649], [11.019, 1.204, 4.587], [10.07, 9.213, 7.93], [0.03, 8.075, 1.05], [0.054, 6.382, 7.872], [0.659, 5.499, 1.321], [3.214, 5.366, 3.93], [8.168, 9.346, 4.571], [2.406, 11.533, 8.285], [2.98, 7.7, 5.562], [3.417, 1.393, 6.467], [7.776, 11.633, 7.422], [7.158, 5.7, 8.559], [8.988, 0.204, 9.858], [4.592, 3.495, 2.416], [7.945, 4.214, 10.766], [4.742, 7.164, 7.892], [2.324, 8.644, 11.698], [4.675, 4.575, 6.898], [6.964, 8.322, 9.272], [4.466, 1.473, 8.982], [3.941, 1.502, 0.441], [6.298, 0.191, 4.878], [5.517, 9.488, 6.753], [6.288, 11.08, 9.584], [2.428, 5.725, 8.184], [3.22, 10.62, 1.509], [11.363, 4.074, 3.371], [11.622, 1.121, 1.964], [10.34, 3.926, 8.037], [1.219, 0.957, 11.104], [10.616, 8.629, 3.366]], "Te": [[0.125, 3.733, 1.606], [5.341, 2.695, 0.769], [2.216, 0.226, 5.14], [4.243, 5.439, 8.577], [7.743, 9.078, 2.786], [7.457, 1.681, 4.405], [7.716, 6.002, 10.378], [11.133, 3.265, 5.151], [1.692, 9.234, 1.515], [11.318, 0.481, 10.767], [6.867, 5.509, 4.015], [3.253, 3.495, 3.786], [8.469, 3.806, 1.472], [11.352, 10.44, 7.48], [4.988, 11.894, 10.766], [2.182, 10.028, 10.13], [11.378, 6.874, 2.385], [7.96, 9.949, 9.608], [10.174, 8.529, 5.216], [10.203, 5.839, 7.577], [8.917, 1.05, 8.143], [11.101, 11.786, 3.281], [2.74, 1.477, 8.256], [10.621, 3.854, 10.02], [4.632, 7.442, 11.583]]}}, "notes_on_the_results": {"why_null": "Values of youngs_modulus_gpa, bulk_modulus_gpa and shear_modulus_gpa that aren't known to be sound are left out."}, "run_times": ["r²SCAN response to a field in our DFT code, 8 runs (100 to 103 atoms): 35 to 46 s each on one H100.", "r²SCAN+rVV10 relaxation in our DFT code, 4 runs (100 to 103 atoms): 116 to 216 s each on 8 vCPUs (AMD EPYC, Intel Xeon).", "r²SCAN+rVV10 force constants in our DFT code, along moves proposed by the learned potential PET-MAD-S 1.6, 4 runs (100 to 103 atoms): 193 to 664 s each on 8 vCPUs (AMD EPYC, Intel Xeon)."]}